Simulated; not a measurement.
{"formula": "Co3Te4", "space_group": "C2/m", "property": "magnetic ground state among collinear orders", "method": {"name": "r²SCAN", "program": "dft", "known_error": "On metals of V to Ni other than oxides and halides in our tests, it told rightly whether a magnet has a net moment or is an antiferromagnet in 82 of 96, made strong magnets' net moments 14% too large on average, and gave moments to 13 of 22 that have no magnetic order. Its competing phases and elements may have used any of our builds. Put on one zero, their energies agreed within 0.13 meV per atom in nine of ten, but about one magnetic run in fifty ended in another state."}, "notes": ["The moments are spins alone, and a site's is that within a sphere whose radius is about 0.4 of its atom's shortest bond.", "A label such as Co1 counts that element's sites, in the structure's order.", "The values with spin–orbit coupling rest on a further run, with no atom moved and the spins started along c. All the others leave it out.", "Plain r²SCAN's moments in the antiferromagnetic metals that we tested were about right where the measured ones are large, but 1 to 2 μB too high where those are about 2 μB or less. Plain r²SCAN also gives moments, small or large, to many metals that have no magnetic order.", "r²SCAN puts the magnetic metals Cr, Fe and Co too low in energy beside many of their compounds, so this crystal's energy above the hull may be too high."], "caution": "Some of these results are doubtful; see the notes after them.", "values": {"magnetic_order": "antiferromagnetic", "kind_of_order_is_decided_in_this_method": true, "net_moment_μB_per_formula_unit": 0.0, "site_moments_μB": {"Co1": [1.74, -1.74], "Co2": [0.55, -0.55], "Te2": [0.04, -0.04]}, "with_spin_orbit": {"sizes_of_spin_moments_μB": {"Co": {"from": 0.56, "to": 1.74}}}, "without_it_on_the_same_k_points": {"sizes_of_spin_moments_μB": {"Co": {"from": 0.53, "to": 1.74}}}, "list_of_orders": [{"order": "the ground state's order (spins opposed in all of the Co1–Co2 pairs at 2.73 Å, all of the Co2–Co2 pairs at 3.79 Å, all at 3.97 Å, none at 5.42 Å, all of the Co1–Co1 pairs at 6.65 Å and 2/3 at 6.70 Å)", "energy_meV_per_magnetic_atom": -15.5}, {"order": "spins opposed in all of the Co1–Co2 pairs at 2.73 Å, all of the Co2–Co2 pairs at 3.79 Å, none at 3.97 Å, all at 5.42 Å, none of the Co1–Co1 pairs at 6.65 Å and all at 6.70 Å", "energy_meV_per_magnetic_atom": -14.1}, {"order": "spins opposed in all of the Co1–Co2 pairs at 2.73 Å, half of the Co2–Co2 pairs at 3.79 Å, half at 3.97 Å, none at 5.42 Å, half of the Co1–Co1 pairs at 6.65 Å and 2/3 at 6.70 Å", "energy_meV_per_magnetic_atom": -1.3}, {"order": "parallel spins", "energy_meV_per_magnetic_atom": 0}]}, "structure": {"cell": {"a": 12.755, "b": 3.915, "c": 6.692, "beta": 121.33}, "sites": [["Co", "2a", 0, 0, 0], ["Co", "4i", 0.251, 0, 0.2586], ["Te", "4i", 0.133, 0, 0.4697], ["Te", "4i", 0.3687, 0, 0.0363]], "relaxed_in": "r²SCAN", "starting_structure": "a calculated one from the Alexandria database"}, "ground_state": {"method": "r²SCAN", "program": "dft", "energy_above_hull_meV_per_atom": 52}, "notes_on_the_results": {"notes": ["By their coarse meshes of k-points, the list's energies can be several meV off.", "Spins are opposed in all of the Co1–Co2 pairs at 2.74 Å and in all of the Co2–Co2 pairs at 3.79 Å. The spins form alternating (101) layers, 2.1 Å apart.", "This is the lowest state found from 19 collinear starts. The list's distances and energies, per Co, are from rougher runs with fewer k-points, on the structure relaxed from parallel spins. With the two compared states relaxed and with the full k-points, this state lies 15.1 meV per Co below parallel spins. The list leaves out further states, from 0.0 up."]}}